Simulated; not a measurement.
{"formula": "KBr", "space_group": "Fm-3m", "property": "an insulator's band gap by Slater's half-occupation idea, a semilocal stand-in for GW", "method": {"name": "the DFT-1/2 method, starting from the crystal as relaxed in r²SCAN+rVV10", "program": "VASP 6.6.1; Quantum ESPRESSO 7.5 for the free atoms' tabulated potentials", "run_in": "PBEsol-1/2", "in_general": "Ferreira, Marques and Teles's method (2008) adds to PBEsol the change in an atom's potential on losing half an electron, cut off to give the widest gap. It is self-consistent, without spin–orbit coupling. Against Tran and Blaha's measured gaps (2017), ours average 0.3 eV too wide for 32 semiconductors (at worst 1.0), and too narrow for five wide-gap oxides (0.5), seven wide-gap halides (1.0), and copper(I) oxide and halides (0.9). Quantum ESPRESSO's atomic code gives that change in the potential, and VASP the levels. Our own scripts trim the change, add it to the PAW data, choose the shells and radii, and find the band edges.", "caveats": ["Its base functional and its rule for d shells were kept here partly because the alternatives overshot measured gaps further, and this crystal may have been among those compared."]}, "structure": {"cell": {"a": 6.54}, "sites": [["K", "4a", 0, 0, 0], ["Br", "4b", 0.5, 0.5, 0.5]], "relaxed_in": "r²SCAN+rVV10", "starting_structure": "a measured one from the Crystallography Open Database"}, "values": {"band_gap_in_PBEsol-1/2_in_eV": 6.79, "excess_of_the_least_direct_gap_over_the_band_gap_in_PBEsol-1/2_in_eV": 0}, "notes_on_the_results": {"notes": ["Band gap in PBEsol-1/2, by VASP, on the structure that r²SCAN+rVV10 gave: 6.79 eV, direct, at Γ.", "In plain PBEsol, the valence top's projection on the atoms' orbitals is 99% Br p. Half an electron was taken from Br 4p.", "The radius was scanned on a coarser k-mesh, where plain PBEsol gives a gap of 4.35 eV. With Br 4p's potential cut off at 1.85, 2.16 and 2.53 Å, the gap is 6.63, 6.78 and 6.40 eV, so 2.09 Å was taken, at the peak of a curve through those.", "With the correction, the projection is 99% Br p at the valence top, and 81% K s and 19% Br s at the conduction bottom. Only 55% of the bottom projects on the atoms' orbitals, so much of it lies outside their spheres, which those shares don't show.", "Band gap in r²SCAN+rVV10 itself, by our DFT code in the ground state: 5.05 eV, direct, at Γ."]}, "run_times": {"this_calculation": ["VASP, PBEsol-1/2 ground state and band-edge search, with the coarser runs that choose the correction (2 atoms, 5×5×5 k-mesh): 22 s on 16 vCPUs (AMD EPYC)."]}}